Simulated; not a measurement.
{"formula": "SbSI", "space_group": "Pnma", "property": "the elastic constants, and the bulk, shear and Young's moduli", "method": {"name": "small strains, starting from the crystal as relaxed in vdW-DF2", "program": "VASP 6.6.1", "run_in": "vdW-DF2", "as_run": ["VASP strained the relaxed crystal, in vdW-DF2."], "in_general": "The cell is strained slightly along each independent direction, its atoms are relaxed, and the elastic constants are read from the stresses, in the ground state's own method and magnetic order. The moduli are Hill's means for a dense polycrystal at 0 K. They say how a perfect crystal gives at first, and nothing of when it yields or breaks. Our DFT code, VASP or ABINIT gives the forces and stresses, and our own scripts fit the constants to them. Outside our DFT code they also relax the atoms, and they correct VASP's stress for its cutoff."}, "notes": ["VASP strained the relaxed crystal, in vdW-DF2."], "caution": "Some of these results are doubtful; see the notes after them.", "values": {"bulk_modulus_in_GPa": null, "shear_modulus_in_GPa": null, "Young's_modulus_in_GPa": null}, "structure": {"cell": {"a": 9.111, "b": 4.275, "c": 10.815}, "sites": [["Sb", "4c", 0.1077, 0.25, 0.1241], ["S", "4c", 0.3463, 0.25, 0.46], ["I", "4c", 0.0096, 0.25, 0.6736]], "relaxed_in": "vdW-DF2", "starting_structure": "a measured one from the Crystallography Open Database"}, "notes_on_the_results": {"notes": ["Stiffness: a strain of about 1% moves atoms by up to 0.16 Å, too far for the stresses to be taken as linear in it, so there are no reliable elastic constants. The crystal is very soft along that motion, or unstable. Atoms of the site Sb move furthest, one of them roughly along b, under the strain ε₃ = +1%, ε₆ = −1.5% (x along a and y in the plane of a and b).", "A linear fit to the stresses all the same gives, in GPa, C₁₁ = 21.0, C₁₂ = 5.6, C₁₃ = 8.3, C₂₂ = 47.1, C₂₃ = 9.1, C₃₃ = 21.2, C₄₄ = 8.3, C₅₅ = 3.0, C₆₆ = −9.3 (atoms relaxed under strains of about 1%, x along a and y in the plane of a and b). By those the crystal would be mechanically unstable. These numbers may be far off, and don't count as results."]}, "run_times": {"this_calculation": ["The learned potential PET-OMat, finite-difference Hessian to precondition DFT's relaxation, 6 runs (12 atoms): 8 to 10 s each on 4 vCPUs (AMD EPYC), summing to 53 s.", "VASP, vdW-DF2 relaxation in a fixed cell for the elastic constants, 6 runs (12 atoms, 40 k-points): from 4.1 min (4 steps) to 15 min (12 steps) on 16 vCPUs (AMD EPYC), summing to 57 min.", "Together these used 15 vCPU-hours."]}}